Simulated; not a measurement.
{"formula": "Er", "space_group": "P6_3/mmc", "property": "the elastic constants, and the bulk, shear and Young's moduli", "method": {"name": "small strains, starting from the crystal as relaxed in rev-vdW-DF2", "program": "VASP 6.6.1", "run_in": "rev-vdW-DF2", "as_run": ["VASP strained the relaxed crystal, in rev-vdW-DF2."], "in_general": "The cell is strained slightly along each independent direction, its atoms are relaxed, and the elastic constants are read from the stresses, in the ground state's own method and magnetic order. The moduli are Hill's means for a dense polycrystal at 0 K. They say how a perfect crystal gives at first, and nothing of when it yields or breaks. Our DFT code, VASP or ABINIT gives the forces and stresses, and our own scripts fit the constants to them. Outside our DFT code they also relax the atoms, and they correct VASP's stress for its cutoff.", "caveats": ["Our PAW files hold the 4f electrons of Er in the core, as those of a trivalent ion, so its 4f moments and levels are left out unless a method treats that shell by name."]}, "notes": ["VASP strained the relaxed crystal, in rev-vdW-DF2."], "values": {"bulk_modulus_in_GPa": 46, "shear_modulus_in_GPa": 30, "Young's_modulus_in_GPa": 74}, "structure": {"cell": {"a": 3.535, "c": 5.484}, "sites": [["Er", "2c", "1/3", "2/3", 0.25]], "relaxed_in": "rev-vdW-DF2", "starting_structure": "a measured one from the Crystallography Open Database"}, "notes_on_the_results": {"notes": ["Elastic constants in GPa (atoms relaxed under strains of about 2%, x along a and y in the plane of a and b): C₁₁ = 84.6, C₁₂ = 25.1, C₁₃ = 26.0, C₃₃ = 94.5, C₄₄ = 29.3.", "A polycrystal, by Hill's mean: bulk modulus 46.4 GPa, shear modulus 30.1 GPa, Young's modulus 74.2 GPa, Poisson's ratio 0.23."]}, "run_times": {"this_calculation": ["The learned potential PET-OMat, finite-difference Hessian to precondition DFT's relaxation, 4 runs (2 atoms): 1 to 9 s each on 4 vCPUs (Intel Xeon), summing to 20 s.", "VASP, rev-vdW-DF2 relaxation in a fixed cell for the elastic constants, 4 runs (2 atoms, 7,935 k-points): from 63 s (1 step) to 7.0 min (3 steps) on 16 vCPUs, summing to 16 min.", "Together these used 4.2 vCPU-hours."]}}